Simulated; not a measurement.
{"material": "Ge/GaAs₀.₀₆₂₅P₀.₇₅Sb₀.₁₈₇₅ on GaAs(110)", "family": "junctions between semiconductors of different families", "design": {"substrate": "GaAs", "face": "110", "first": "Ge", "second": "GaAs0.0625P0.75Sb0.1875"}, "junction": "Ge/GaAs₀.₀₆₂₅P₀.₇₅Sb₀.₁₈₇₅ on GaAs(110)", "substrate": "GaAs", "face": "110", "method": "VASP. Each layer is strained to the substrate's lattice and relaxed in r²SCAN+rVV10. Its band edges are HSE06's, plus the shift that spin–orbit coupling gives the valence edge in r²SCAN. A superlattice of the two, relaxed in r²SCAN, lines them up. An alloy's conduction edge is the centre of its lowest unfolded valley. Its valence edge comes from the centre of its cell's three top levels, split again by the standard three-band formula, with its parents' calculated splitting under this strain and the cell's own strength of spin–orbit coupling.", "check_against_measurements": {"summary": "Against 14 measured junctions between families, the barrier for holes missed by 0.38 eV on average and by up to 0.75. Ten have germanium or its tin alloy as one side, six of them from one laboratory, and all ten steps came out too large in size. Only two join a III–V to a II–VI, and both came out about 0.2 eV too small. The other two, with silicon and copper chloride, came out 0.6 eV too small, and silicon-rich layers were left out of these rules after that was seen. Ten were measured on (001), where the offset depends on the interface's make-up, and all were calculated on (110). Barriers for electrons missed by 0.34 on average, their changes were no better than predicting none, and the gaps weren't scored.", "properties": {"barrier for holes": {"bar": "missed, with values 0.38 eV off on average against a bar of 0.34, though its error in a change is 0.17 where predicting no change has 0.49", "least_change_taken_as_resolved": "0.65 eV"}}, "failed": {"barrier for electrons": "an error in a change of 0.34 eV, against a bar of 0.17 and 0.33 for predicting no change"}}, "limits": "The atoms are at rest and the interfaces abrupt. Each layer is taken as coherent and uniform, whether or not it could be grown so. This method's gaps are mostly too small, by up to about 0.3 eV in cubic III–V compounds, 0.5 in cubic II–VI ones and 0.9 in ZnO, so it can close a narrow gap that is really open. Real interfaces between families mix and dope each other, which is left out. Against the centre of the top levels in cells of 256 atoms, in r²SCAN without spin–orbit coupling, an alloy's valence edge was mostly within 0.04 eV, but up to 0.12 too low in alloys of very unlike anions, whose highest, partly localised level lay up to 0.18 above it. The small cell also mixes the valleys, so the conduction edge can lie 0.3 eV above the cell's lowest level, and is then uncertain by about 0.1.", "definition": "A barrier is the step in energy that a carrier meets in passing from the first layer into the second, as the mean of the superlattice's two interfaces. For electrons it is the second layer's conduction edge less the first's, and for holes the first layer's valence edge less the second's.", "barriers_eV": {"HSE06": {"electrons": 0.254, "holes": 0.543}, "HSE06 with spin–orbit coupling": {"electrons": 0.254, "holes": 0.571}}, "alignment_as_calculated": "of type I, with both carriers in the first layer, though its smaller barrier is near enough to zero for the method's error to change the type", "first_layer": {"material": "Ge", "cell": "four atoms", "unstrained_a_by_Vegards_law_A": 5.65, "mean_strain_in_plane_percent": 0.02, "strain_along_growth_axis_percent": 0.04, "mean_tensile_stress_in_plane_GPa": -0.0, "mean_bond_lengths_A": {"Ge–Ge": 2.447}, "band_gap_eV": {"HSE06": 0.806, "HSE06 with spin–orbit coupling": 0.711}, "HSE06_valleys_above_conduction_edge_eV": {"L": [0.0, 0.0, -0.0, -0.0], "Γ": [0.08], "Δ": [0.24, 0.24, 0.24], "X": [0.44, 0.44, 0.44]}, "r2SCAN_splitting_of_top_two_valence_bands_eV": 0.002, "structure_before_relaxing": {"cell_A": [[3.996, 0.0, 0.0], [0.0, 5.651, 0.0], [0.0, 0.0, 3.995]], "symbols": ["Ge", "Ge", "Ge", "Ge"], "positions_A": [[0.0, 0.0, 0.999], [0.0, 1.413, 2.996], [1.998, 2.826, 2.996], [1.998, 4.238, 0.999]]}, "structure_after_relaxing": {"cell_A": [[3.996, 0.0, 0.0], [0.0, 5.651, 0.0], [0.0, 0.0, 3.997]], "symbols": ["Ge", "Ge", "Ge", "Ge"], "positions_A": [[0.0, 0.0, 0.999], [-0.0, 1.413, 2.998], [1.998, 2.826, 2.998], [1.998, 4.238, 0.999]]}}, "second_layer": {"material": "GaAs0.0625P0.75Sb0.1875", "cell": "one special quasirandom structure of 32 atoms", "unstrained_a_by_Vegards_law_A": 5.575, "mean_strain_in_plane_percent": 1.36, "strain_along_growth_axis_percent": -0.65, "mean_tensile_stress_in_plane_GPa": 2.5, "mean_bond_lengths_A": {"Ga–As": 2.46, "Ga–P": 2.394, "Ga–Sb": 2.585}, "band_gap_eV": {"HSE06": 1.603, "HSE06 with spin–orbit coupling": 1.536}, "HSE06_valleys_above_conduction_edge_eV": {"L": [0.01, 0.0, 0.22, 0.22], "Γ": [0.05], "Δ": [0.14, 0.15, 0.11], "X": [0.24, 0.23, 0.12]}, "splitting_of_top_two_valence_bands_from_its_parents_under_this_strain_eV": 0.11, "small_cells_own_highest_level_above_the_valence_edge_eV": 0.098, "structure_before_relaxing": {"cell_A": [[7.992, 0.0, 0.0], [0.0, 11.302, 0.0], [0.0, 0.0, 7.82]], "symbols": ["Ga", "P", "Ga", "As", "Ga", "Sb", "Ga", "P", "Ga", "P", "Ga", "P", "Ga", "Sb", "Ga", "P", "Ga", "P", "Ga", "P", "Ga", "Sb", "Ga", "P", "Ga", "P", "Ga", "P", "Ga", "P", "Ga", "P"], "positions_A": [[0.0, 0.0, 0.978], [0.0, 1.413, 2.933], [1.998, 2.826, 2.933], [1.998, 4.238, 0.978], [0.0, 0.0, 4.888], [0.0, 1.413, 6.843], [1.998, 2.826, 6.843], [1.998, 4.238, 4.888], [0.0, 5.651, 0.978], [0.0, 7.064, 2.933], [1.998, 8.476, 2.933], [1.998, 9.889, 0.978], [0.0, 5.651, 4.888], [0.0, 7.064, 6.843], [1.998, 8.476, 6.843], [1.998, 9.889, 4.888], [3.996, 0.0, 0.978], [3.996, 1.413, 2.933], [5.994, 2.826, 2.933], [5.994, 4.238, 0.978], [3.996, 0.0, 4.888], [3.996, 1.413, 6.843], [5.994, 2.826, 6.843], [5.994, 4.238, 4.888], [3.996, 5.651, 0.978], [3.996, 7.064, 2.933], [5.994, 8.476, 2.933], [5.994, 9.889, 0.978], [3.996, 5.651, 4.888], [3.996, 7.064, 6.843], [5.994, 8.476, 6.843], [5.994, 9.889, 4.888]]}, "structure_after_relaxing": {"cell_A": [[7.992, 0.0, 0.0], [0.0, 11.302, 0.0], [0.0, 0.0, 7.833]], "symbols": ["Ga", "P", "Ga", "As", "Ga", "Sb", "Ga", "P", "Ga", "P", "Ga", "P", "Ga", "Sb", "Ga", "P", "Ga", "P", "Ga", "P", "Ga", "Sb", "Ga", "P", "Ga", "P", "Ga", "P", "Ga", "P", "Ga", "P"], "positions_A": [[0.001, -0.116, 1.106], [-0.007, 1.387, 2.947], [2.018, 2.739, 2.975], [2.019, 4.283, 1.048], [-0.006, -0.125, 4.774], [-0.009, 1.419, 6.85], [1.997, 3.021, 6.8], [2.019, 4.283, 4.812], [-0.049, 5.604, 1.134], [-0.008, 7.081, 2.947], [2.003, 8.406, 2.938], [2.023, 9.855, 1.045], [-0.001, 5.57, 4.744], [-0.005, 7.077, 6.848], [2.123, 8.567, 6.855], [2.022, 9.855, 4.833], [3.996, -0.087, 1.133], [4.002, 1.399, 2.947], [5.971, 2.779, 2.942], [5.969, 4.282, 1.053], [4.003, -0.098, 4.746], [4.004, 1.416, 6.849], [5.993, 3.056, 6.855], [5.974, 4.282, 4.825], [4.039, 5.724, 1.008], [4.004, 7.088, 2.942], [5.989, 8.416, 2.945], [5.97, 9.857, 1.044], [3.999, 5.686, 4.858], [4.006, 7.09, 6.844], [5.873, 8.578, 6.848], [5.971, 9.857, 4.831]]}}, "superlattice_before_relaxing": {"cell_A": [[7.992, 0.0, 0.0], [0.0, 11.302, 0.0], [0.0, 0.0, 31.653]], "symbols": ["Ge", "Ge", "Ge", "Ge", "Ge", "Ge", "Ge", "Ge", "Ge", "Ge", "Ge", "Ge", "Ge", "Ge", "Ge", "Ge", "Ge", "Ge", "Ge", "Ge", "Ge", "Ge", "Ge", "Ge", "Ge", "Ge", "Ge", "Ge", "Ge", "Ge", "Ge", "Ge", "Ge", "Ge", "Ge", "Ge", "Ge", "Ge", "Ge", "Ge", "Ge", "Ge", "Ge", "Ge", "Ge", "Ge", "Ge", "Ge", "Ge", "Ge", "Ge", "Ge", "Ge", "Ge", "Ge", "Ge", "Ge", "Ge", "Ge", "Ge", "Ge", "Ge", "Ge", "Ge", "Ga", "P", "Ga", "As", "Ga", "Sb", "Ga", "P", "Ga", "P", "Ga", "P", "Ga", "Sb", "Ga", "P", "Ga", "P", "Ga", "P", "Ga", "Sb", "Ga", "P", "Ga", "P", "Ga", "P", "Ga", "P", "Ga", "P", "Ga", "P", "Ga", "As", "Ga", "Sb", "Ga", "P", "Ga", "P", "Ga", "P", "Ga", "Sb", "Ga", "P", "Ga", "P", "Ga", "P", "Ga", "Sb", "Ga", "P", "Ga", "P", "Ga", "P", "Ga", "P", "Ga", "P"], "positions_A": [[0.0, 0.0, 0.999], [0.0, 1.413, 2.998], [1.998, 2.826, 2.998], [1.998, 4.238, 0.999], [0.0, 0.0, 4.996], [0.0, 1.413, 6.994], [1.998, 2.826, 6.994], [1.998, 4.238, 4.996], [0.0, 0.0, 8.993], [0.0, 1.413, 10.991], [1.998, 2.826, 10.991], [1.998, 4.238, 8.993], [0.0, 0.0, 12.99], [0.0, 1.413, 14.988], [1.998, 2.826, 14.988], [1.998, 4.238, 12.99], [0.0, 5.651, 0.999], [0.0, 7.064, 2.998], [1.998, 8.477, 2.998], [1.998, 9.889, 0.999], [0.0, 5.651, 4.996], [0.0, 7.064, 6.994], [1.998, 8.477, 6.994], [1.998, 9.889, 4.996], [0.0, 5.651, 8.993], [0.0, 7.064, 10.991], [1.998, 8.477, 10.991], [1.998, 9.889, 8.993], [0.0, 5.651, 12.99], [0.0, 7.064, 14.988], [1.998, 8.477, 14.988], [1.998, 9.889, 12.99], [3.996, 0.0, 0.999], [3.996, 1.413, 2.998], [5.994, 2.826, 2.998], [5.994, 4.238, 0.999], [3.996, 0.0, 4.996], [3.996, 1.413, 6.994], [5.994, 2.826, 6.994], [5.994, 4.238, 4.996], [3.996, 0.0, 8.993], [3.996, 1.413, 10.991], [5.994, 2.826, 10.991], [5.994, 4.238, 8.993], [3.996, 0.0, 12.99], [3.996, 1.413, 14.988], [5.994, 2.826, 14.988], [5.994, 4.238, 12.99], [3.996, 5.651, 0.999], [3.996, 7.064, 2.998], [5.994, 8.477, 2.998], [5.994, 9.889, 0.999], [3.996, 5.651, 4.996], [3.996, 7.064, 6.994], [5.994, 8.477, 6.994], [5.994, 9.889, 4.996], [3.996, 5.651, 8.993], [3.996, 7.064, 10.991], [5.994, 8.477, 10.991], [5.994, 9.889, 8.993], [3.996, 5.651, 12.99], [3.996, 7.064, 14.988], [5.994, 8.477, 14.988], [5.994, 9.889, 12.99], [0.001, 11.186, 17.093], [7.984, 1.387, 18.934], [2.018, 2.739, 18.963], [2.019, 4.283, 17.035], [7.986, 11.177, 20.762], [7.983, 1.419, 22.837], [1.997, 3.021, 22.787], [2.019, 4.283, 20.799], [7.943, 5.604, 17.121], [7.984, 7.081, 18.935], [2.003, 8.406, 18.926], [2.023, 9.855, 17.032], [7.991, 5.57, 20.731], [7.987, 7.077, 22.835], [2.123, 8.567, 22.843], [2.022, 9.855, 20.82], [3.996, 11.215, 17.12], [4.002, 1.399, 18.934], [5.971, 2.779, 18.929], [5.969, 4.282, 17.04], [4.003, 11.204, 20.734], [4.004, 1.416, 22.836], [5.993, 3.056, 22.842], [5.974, 4.282, 20.812], [4.039, 5.724, 16.995], [4.004, 7.088, 18.93], [5.989, 8.416, 18.932], [5.97, 9.857, 17.032], [3.999, 5.686, 20.846], [4.006, 7.09, 22.831], [5.873, 8.578, 22.835], [5.971, 9.857, 20.819], [0.001, 11.186, 24.926], [7.984, 1.387, 26.767], [2.018, 2.739, 26.795], [2.019, 4.283, 24.868], [7.986, 11.177, 28.595], [7.983, 1.419, 30.67], [1.997, 3.021, 30.62], [2.019, 4.283, 28.632], [7.943, 5.604, 24.954], [7.984, 7.081, 26.768], [2.003, 8.406, 26.758], [2.023, 9.855, 24.865], [7.991, 5.57, 28.564], [7.987, 7.077, 30.668], [2.123, 8.567, 30.676], [2.022, 9.855, 28.653], [3.996, 11.215, 24.953], [4.002, 1.399, 26.767], [5.971, 2.779, 26.762], [5.969, 4.282, 24.873], [4.003, 11.204, 28.566], [4.004, 1.416, 30.669], [5.993, 3.056, 30.675], [5.974, 4.282, 28.645], [4.039, 5.724, 24.828], [4.004, 7.088, 26.762], [5.989, 8.416, 26.765], [5.97, 9.857, 24.865], [3.999, 5.686, 28.678], [4.006, 7.09, 30.664], [5.873, 8.578, 30.668], [5.971, 9.857, 28.652]]}, "superlattice_after_relaxing": {"cell_A": [[7.992, 0.0, 0.0], [0.0, 11.302, 0.0], [0.0, 0.0, 31.653]], "symbols": ["Ge", "Ge", "Ge", "Ge", "Ge", "Ge", "Ge", "Ge", "Ge", "Ge", "Ge", "Ge", "Ge", "Ge", "Ge", "Ge", "Ge", "Ge", "Ge", "Ge", "Ge", "Ge", "Ge", "Ge", "Ge", "Ge", "Ge", "Ge", "Ge", "Ge", "Ge", "Ge", "Ge", "Ge", "Ge", "Ge", "Ge", "Ge", "Ge", "Ge", "Ge", "Ge", "Ge", "Ge", "Ge", "Ge", "Ge", "Ge", "Ge", "Ge", "Ge", "Ge", "Ge", "Ge", "Ge", "Ge", "Ge", "Ge", "Ge", "Ge", "Ge", "Ge", "Ge", "Ge", "Ga", "P", "Ga", "As", "Ga", "Sb", "Ga", "P", "Ga", "P", "Ga", "P", "Ga", "Sb", "Ga", "P", "Ga", "P", "Ga", "P", "Ga", "Sb", "Ga", "P", "Ga", "P", "Ga", "P", "Ga", "P", "Ga", "P", "Ga", "P", "Ga", "As", "Ga", "Sb", "Ga", "P", "Ga", "P", "Ga", "P", "Ga", "Sb", "Ga", "P", "Ga", "P", "Ga", "P", "Ga", "Sb", "Ga", "P", "Ga", "P", "Ga", "P", "Ga", "P", "Ga", "P"], "positions_A": [[-0.0, -0.045, 1.122], [-0.0, 1.503, 3.022], [2.009, 2.922, 3.007], [2.019, 4.329, 0.994], [-0.0, 0.105, 5.037], [-0.0, 1.502, 7.04], [1.999, 2.912, 7.037], [1.993, 4.314, 5.027], [0.0, 0.083, 9.032], [0.002, 1.498, 11.025], [1.999, 2.916, 11.038], [1.999, 4.327, 9.034], [-0.003, 0.091, 13.02], [-0.006, 1.423, 15.058], [1.999, 2.829, 14.992], [1.998, 4.325, 13.045], [0.0, 5.671, 1.176], [-0.0, 7.164, 3.089], [1.999, 8.565, 3.045], [2.031, 9.889, 0.993], [0.0, 5.732, 5.06], [-0.0, 7.15, 7.046], [1.997, 8.565, 7.04], [1.994, 9.985, 5.041], [0.001, 5.737, 9.036], [0.002, 7.144, 11.029], [1.998, 8.559, 11.059], [2.0, 9.971, 9.051], [0.001, 5.748, 13.028], [-0.011, 7.097, 15.057], [1.998, 8.515, 15.057], [1.999, 9.974, 13.066], [3.995, 0.015, 1.179], [3.996, 1.511, 3.086], [5.982, 2.923, 3.004], [5.972, 4.329, 0.986], [3.996, 0.087, 5.064], [3.997, 1.5, 7.051], [5.993, 2.913, 7.043], [5.999, 4.313, 5.028], [3.997, 0.084, 9.039], [3.995, 1.498, 11.027], [5.993, 2.912, 11.056], [5.993, 4.326, 9.047], [3.999, 0.091, 13.017], [4.002, 1.422, 15.052], [5.993, 2.864, 15.05], [5.994, 4.328, 13.067], [3.995, 5.786, 0.987], [3.996, 7.168, 3.019], [5.992, 8.564, 3.045], [5.96, 9.889, 0.996], [3.996, 5.72, 5.003], [3.997, 7.147, 7.008], [5.995, 8.565, 7.037], [5.998, 9.984, 5.04], [3.996, 5.742, 9.019], [3.995, 7.143, 11.028], [5.994, 8.553, 11.05], [5.993, 9.97, 9.047], [3.996, 5.748, 13.04], [4.007, 7.094, 15.084], [5.995, 8.536, 15.037], [5.994, 9.978, 13.045], [0.001, 11.219, 16.98], [7.986, 1.304, 18.913], [2.009, 2.646, 18.953], [1.995, 4.181, 17.028], [7.985, 11.082, 20.721], [7.983, 1.336, 22.792], [1.996, 2.942, 22.744], [2.022, 4.212, 20.765], [7.938, 5.586, 16.962], [7.984, 6.989, 18.859], [2.0, 8.329, 18.886], [1.996, 9.836, 17.023], [7.991, 5.496, 20.677], [7.988, 6.997, 22.79], [2.126, 8.485, 22.799], [2.024, 9.769, 20.779], [3.996, 11.207, 16.96], [4.003, 1.311, 18.869], [5.984, 2.683, 18.924], [5.997, 4.165, 17.033], [4.002, 11.12, 20.677], [4.003, 1.336, 22.785], [5.994, 2.975, 22.792], [5.972, 4.212, 20.776], [4.048, 5.581, 17.009], [4.003, 6.994, 18.913], [5.992, 8.336, 18.89], [5.996, 9.837, 17.018], [3.999, 5.618, 20.834], [4.006, 7.012, 22.813], [5.872, 8.496, 22.791], [5.968, 9.771, 20.776], [0.001, 11.107, 24.884], [7.983, 1.302, 26.732], [2.015, 2.651, 26.744], [2.017, 4.198, 24.824], [7.988, 11.083, 28.559], [7.992, 1.387, 30.605], [1.996, 3.017, 30.609], [2.017, 4.192, 28.571], [7.942, 5.522, 24.912], [7.984, 6.999, 26.733], [2.003, 8.325, 26.689], [2.022, 9.779, 24.809], [7.992, 5.474, 28.531], [7.992, 7.036, 30.617], [2.138, 8.523, 30.602], [2.02, 9.769, 28.571], [3.996, 11.135, 24.907], [4.002, 1.313, 26.735], [5.971, 2.692, 26.695], [5.969, 4.198, 24.817], [3.998, 11.108, 28.539], [3.994, 1.388, 30.617], [5.994, 3.015, 30.594], [5.974, 4.195, 28.555], [4.039, 5.636, 24.795], [4.003, 7.008, 26.721], [5.989, 8.337, 26.704], [5.971, 9.779, 24.811], [3.996, 5.583, 28.62], [3.994, 7.023, 30.581], [5.852, 8.519, 30.609], [5.971, 9.77, 28.585]]}, "run_times": ["r²SCAN+rVV10 relaxation of a strained layer in VASP, 2 runs (4 to 32 atoms): 121 to 2,213 s each on 16 vCPUs (AMD EPYC).", "r²SCAN and HSE06 levels of a strained layer in VASP, 2 runs (4 to 32 atoms): 413 to 2,331 s each on 16 vCPUs (AMD EPYC).", "r²SCAN levels of a strained layer, without and with spin–orbit coupling, in VASP, 2 runs (4 to 32 atoms): 45 to 982 s each on 16 vCPUs (AMD EPYC).", "r²SCAN relaxation of the superlattice in VASP (128 atoms): 2,836 s on 60 vCPUs (AMD EPYC)."]}